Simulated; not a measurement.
{"formula": "CdTe", "space_group": "P6_3mc", "property": "Raman spectrum", "method": {"name": "harmonic modes at Γ, from force constants by displacements in r²SCAN+rVV10, and Born charges and Raman tensors by perturbation theory in r²SCAN, with Placzek's formula for a powder's areas at 532 nm and 300 K, off resonance", "program": "The DFT code, with our own scripts for the modes, their symmetries and their areas", "known_error": "In our tests on 40 insulators, half of 110 measured Raman lines were met within 1.4%, and nine in ten within 7%; the line of largest area was the one that is measured strongest in 8 of 10 crystals (whose spectra we took from memory), and no efficiency was set against a measured one."}, "notes": ["Strongest means of largest area. Widths aren't calculated, and a narrow line may stand taller.", "Only a few kinds of bond are examined in naming a mode's motion, so it may also stretch others.", "The values leave out spin–orbit coupling.", "The remaining notes are on the crystal's structure and ground state.", "The gap in r²SCAN+rVV10 is typically 20 to 30% too narrow, by our tests.", "With spin–orbit coupling a gap in r²SCAN+rVV10 is usually too narrow, so it needn't be nearer the real one than the gap without."], "caution": "Some of these results are doubtful; see the notes after them.", "values": {"lines_allowed_by_symmetry": 4, "strongest_line_cm-1": 141, "strongest_line_percent_of_area": 39, "strongest_line_efficiency_1e-9_per_cm_per_sr": 100, "total_efficiency_1e-9_per_cm_per_sr": 250, "lines": [{"frequency_cm-1": 26, "symmetry": "E2", "area_percent_of_strongest": null, "kinetic_energy_and_motion": "Cd 53%, Te 47%"}, {"frequency_cm-1": 140, "symmetry": "A1", "area_percent_of_strongest": 79, "kinetic_energy_and_motion": "Cd 53%, Te 47%; stretches Cd–Te"}, {"frequency_cm-1": 141, "symmetry": "E2", "area_percent_of_strongest": 100, "kinetic_energy_and_motion": "Te 53%, Cd 47%; stretches Cd–Te"}, {"frequency_cm-1": 141, "symmetry": "E1", "area_percent_of_strongest": 77, "kinetic_energy_and_motion": "Cd 53%, Te 47%; stretches Cd–Te"}], "optical_modes_by_where_symmetry_allows_them": {"Raman": "2E2", "Raman and infrared": "A1 + E1", "neither Raman nor infrared": "2B1"}, "mean_electronic_permittivity": 7.28}, "measured": ["Measured on CdTe (phase not stated): electronic permittivity 7.2 (80 K).", "Measured on CdTe (phase not stated): electronic permittivity 7.21 (refractive index extrapolated to long wavelength, prism minimum deviation).", "Measured on CdTe (F-43m): electronic permittivity 7.13."], "structure": {"cell": {"a": 4.605, "c": 7.55}, "sites": [["Cd", "2b", "1/3", "2/3", 0], ["Te", "2b", "1/3", "2/3", 0.3742]], "relaxed_in": "r²SCAN+rVV10", "starting_structure": "a calculated one from the Materials Project"}, "ground_state": {"method": "r²SCAN+rVV10", "program": "dft", "energy_above_hull_meV_per_atom": 0, "magnetic_order": "none"}, "notes_on_the_results": {"notes": ["Its lines under 50 cm⁻¹ aren't counted among the strongest, in the shares or in the efficiencies. They lie close to the laser's own line, and their areas go nearly as the inverse square of an unsure frequency. As calculated, and in percent of the strongest line above 50 cm⁻¹, the area is 11 at 26 cm⁻¹.", "The line at 140 cm⁻¹ is 79% as strong as the strongest, so the calculation's error could make them change places.", "A spectrum might not resolve the strongest and the lines at 140.2 and 141.5 cm⁻¹. As one line, they would have an efficiency of 254 × 10⁻⁹ per cm and steradian, but only vibrations that symmetry makes equal count as one line here.", "With a least direct gap of only 1.23 eV in r²SCAN+rVV10, the Raman strengths are rough, and in our test a gap of 1.2 eV gave ZnO the wrong strongest line. They grow fast as a gap narrows, so any error in the gap shows in them, and a laser of 2.33 eV that is near the real gap, or above it, gives other strengths, by resonance.", "Polar modes are given at their transverse frequencies, with only the Raman area that is scattered within about 15 cm⁻¹ of those. Their longitudinal and oblique waves scatter at other frequencies, up to 167 cm⁻¹, and are left out of the lines, the total and the shares.", "A separate calculation of its harmonic spectrum, by frozen waves, found no imaginary mode at its own wavevectors."]}, "run_times": {"this_property": ["r²SCAN+rVV10 finite-difference Γ-point phonons with their ground state (4 atoms, 196 k-points): 16 s on 16 vCPUs (AMD EPYC).", "r²SCAN DFPT permittivity and Born charges with their ground state (4 atoms, 196 k-points, 600-point k-mesh for the density and further k-points of its own for the field's response): 92 s on 4 vCPUs (AMD EPYC).", "r²SCAN DFPT Raman tensors and χ⁽²⁾ with their ground state (4 atoms, 75 k-points, 1,764-point k-mesh for the density and further k-points of its own for the field's response): 4.1 min on 16 vCPUs (AMD EPYC).", "Together these used 77 vCPU-minutes."]}}